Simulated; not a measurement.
{"subject": "Si₃Ge with In on 2.08% of the Ge sites (2.5×10²⁰ cm⁻³)", "series": ["Dopants on 2.08% of the Ge sites of Si₃Ge (2.5×10²⁰ cm⁻³)", "In on Ge in Si₃Ge"], "host": {"name": "Si₃Ge", "space_group": "P-4m2", "conventional_vectors_ang": {"a": [0.0, -3.886, 0.0], "b": [3.886, 0.0, 0.0], "c": [0.0, 0.0, 5.493]}, "about": "Its lattice was relaxed beforehand in our DFT code, with r²SCAN. It's an ordered model of an alloy whose real crystals are usually disordered.", "conduction_edge_at": "M", "valence_edge_at": "Γ"}, "cell": {"about": "One neutral dopant in a periodic cell with the undoped lattice, so the dopants form an ordered array, all of them substitutional, with no pairs, clusters or compensating defects. It doesn't show whether so much can be dissolved, or how much of it would be active in a real sample. In particular, one neutral dopant can't form a negative DX centre by taking another's electron.", "formula": "Ge47Si144In", "nearest_dopants_apart_ang": 15.5, "vectors_ang": [[15.542, 0.0, 0.0], [0.0, 15.542, 0.0], [0.0, 0.0, 16.478]]}, "structure": {"method": "r²SCAN in VASP 6.6.1 (our patched build), on a k-mesh of 3×3×3, through Γ, with our own optimiser. PBEsol first relaxed 6 starts with no symmetry in a cell of 64 atoms: the dopant on its site, with its neighbours moved out or in, with a bond broken in either of two ways, and shaken. r²SCAN then relaxed the lowest few there, each with the symmetry that it nearly had, and the best once more with no symmetry and a bond stretched. The lowest, and up to three others that might be lower at this concentration, were then relaxed in this cell. A form with less symmetry is taken only if it's lower by about 0.03 eV. In r²SCAN, a dopant whose valence differs from the replaced atom's began with a moment, and unless one is given lost it, or was lower without it. A hybrid's own relaxation, which wasn't run, might trap a carrier that this leaves free.", "site": "Ge site, beside 4 Si", "point_group": "-42m", "keeps_the_site's_symmetry": true, "dopant's_move_ang": 0.0, "bonds_ang": ["Si 2.522", "Si 2.522", "Si 2.522", "Si 2.522"], "the_replaced_atom's_bonds_ang": ["Si 2.396", "Si 2.396", "Si 2.396", "Si 2.396"], "atoms_near_the_dopant_ang": ["In 0.000 0.000 0.000", "Si 0.000 2.036 1.489", "Si 2.036 0.000 -1.489", "Si 0.000 -2.036 1.489", "Si -2.036 0.000 -1.489", "Ge 0.000 3.900 0.006", "Ge 0.000 -3.900 0.006", "Ge 3.900 0.000 -0.006", "Ge -3.900 0.000 -0.006", "Si 1.951 1.970 2.777", "Si 1.970 1.951 -2.778", "Si 1.951 -1.970 2.777", "Si 1.970 -1.951 -2.778", "Si -1.951 1.970 2.777", "Si -1.970 1.951 -2.778", "Si -1.951 -1.970 2.777", "Si -1.970 -1.951 -2.778"]}, "lattice_strain": {"method": "r²SCAN in VASP 6.6.1 (our patched build): the doped cell's stress, less the undoped cell's and corrected for the plane waves' cutoff and the forces left on its atoms, over the host's stiffness. This is the strain that would free the cell, to first order, averaged over the dopant's orientations. It includes the free carriers' own effect. The bands below are at the undoped lattice, and the gap's further change is the undoped host's under this strain, in r²SCAN.", "known_error": "Against measured lattices, for 17 dopants in Si, Ge, diamond, GaAs, GaSb and two oxides, the median error in the strain over the dopants' density was 0.25 Å³, or 9%, with every sign right, which passed our check. In those oxides, Nb's in SrTiO₃ was 1% too large, and Sn's in In₂O₃ 37% too small. It has no layered host.", "mean_linear_strain_percent": 0.082, "by_axis_percent": {"across c": 0.043, "along c": 0.16}, "linear_strain_over_the_dopants'_density_ang3": 3.28, "gap's_further_change_eV": -0.001}, "bands": {"method": "Each method is a self-consistent run in VASP 6.6.1 (our patched build) on the structure above, with a Gaussian smearing of 0.08 eV and no spin–orbit coupling. Our own script unfolds its orbitals by projecting them on the host's Bloch states. A doped cell's band edge is where most of the weight of the host's edge state has gone, so the dopant's own states may lie in the gap beyond it. Where the dopant splits degenerate states, an edge or valley is the mean of those that fold onto one k-point of the cell. Changes are from the same cell with no dopant, and an edge's own shift is against the mean potential at the cores of the host's atoms beyond the dopant's neighbours. A share on an atom is that of the weight within all the atoms' spheres. Carriers count as free where over half of their orbital (or 35%, if that gives a whole number of them) lies on the host's few states nearest the edge, or nearly all on its nearest dozen, and the edge itself holds some. Two filled orbitals that share one such state evenly count as one. The plane waves reach 330 eV, with the PAW files Ge_GW, In_d_GW and Si_GW. The undoped host's Fermi surface for that many carriers comes from fine k-meshes of its primitive cell, in the same method, at 0 K, and gives the rigid bands' values. The unfolded band's shift and slope at 4 pairs of k-points then give the values with the dopant, and those with the same carriers in a uniform background in its place. Those points lie away from the array's Bragg planes, on HSE06's surface for the nearest of 0.5, 1, 2 or 3 carriers in the cell. An ordered array also slows an orbital just by mixing in the host's states that it folds nearby, as a random alloy wouldn't. So the slope is divided by that which the same mixture of up to 14 of the nearest would have in the rigid bands. The Fermi level and the edges keep the array's repulsion between those states, except among nearly level ones, whose mean is taken. The optical mass is ne²/ε₀ωp², with ωp unscreened, so a measured plasma edge lies lower by about √ε∞. It has no enhancement by phonons. None of these functionals has the carriers' dynamical screening, which narrows a real doped crystal's gap, and only the hybrid has part of their exchange. The array folds host states near the valence edge onto each other, and the dopant's self-consistent potential mixes them. The scattering potential is the root-mean-square matrix element between those that first become nearly level, about 0.08 eV from the edge and 0.40 Å⁻¹ apart, times the cell's volume. Where a second band is nearly level at the same wavevector, the mean includes the element with it too, which may be zero by symmetry. In the Born approximation the rate of scattering between them goes as its square. It isn't a mobility, and says nothing of scattering between other states. It's left out where the dopant mixes them strongly with further levels.", "known_error": "The masses missed our check against measured plasma energies: for 10 pairs of host and dopant, HSE06's median error was 32%, and the meta-GGAs' 19 to 34%. In HSE06, Mo in In₂O₃ got no mass, and counts as a miss. P in Ge was within 1%, Sn in In₂O₃ about 10% too light, C in GaAs 45% too heavy, and Nb in SrTiO₃ 65% too light. Two labs' masses for Al in ZnO themselves differ by a factor of 1.8. The rise of the absorption edge, or of the Fermi level over the valence edge, missed our check: for 10 donors in oxides and GaN, HSE06's was always above the measured one, by a median of 0.24 eV, or 82%, and the meta-GGAs' by 0.23 to 0.29 eV. It had the right order in 39 of the 41 pairs of one lab's samples that differ by over 0.05 eV. The gap's narrowing by carriers missed our check: for Si in β-Ga₂O₃ and Zn in GaAs, HSE06 gave only about 12% of that inferred from measurements, and the meta-GGAs about 5%. In our tests on F in ZnO and Al in Si, a cutoff of 620 eV with finer grids moved the meta-GGAs' change of gap, Fermi level and mass by at most 1%. For Al in 54 atoms of Si, a finer k-mesh moved HSE06's by 3%, 1% and under 1%. The array's shape matters. For 147 dopants in two shapes of cell, scaled to one concentration, r²SCAN's change of gap differed by a median of 0.012 eV (28% of it), and for one in ten by over 0.04 eV, or more than its own size. Between two shapes of cell, for 120 donors and acceptors in r²SCAN, the dopant's effect on the Fermi level differed by a median of 0.006 eV (2% of its depth), and for one in ten by over 0.04 eV (9%). Its effect on the mass differed by under 4% of the mass for nine in ten.", "r²SCAN, a meta-GGA": {"k_mesh": "3×3×3, through Γ", "spin": "It was run without spin.", "outcome": "Each dopant gives 1 free hole to the host's valence band, or 2.5×10²⁰ cm⁻³.", "undoped_gap_eV": 0.553, "gap_change_eV": -0.076, "conduction_edge": {"shift_eV": 0.022, "weight_kept_percent": 99, "on_the_dopant_percent": 1.0}, "valence_edge": {"shift_eV": 0.098, "weight_kept_percent": 80, "on_the_dopant_percent": 5.3, "split_between": [{"shift_eV": -0.214, "weight_percent": 17}, {"shift_eV": 0.098, "weight_percent": 80}]}, "next_valleys": [{"band": "conduction", "at": "0.33 of the way from Γ to Z", "from_the_edge_when_undoped_eV": 0.189, "change_eV": -0.009}], "free_holes": {"with_the_dopant": {"fermi_level_below_the_valence_edge_eV": 0.171, "fermi_level_below_the_conduction_edge_eV": 0.648, "optical_mass_in_electron_masses": 0.327, "unscreened_plasma_energy_eV": 1.03}, "undoped_in_a_uniform_background": {"gap_change_eV": 0.005, "fermi_level_below_the_valence_edge_eV": 0.147, "optical_mass_in_electron_masses": 0.311, "unscreened_plasma_energy_eV": 1.06}, "undoped_with_rigid_bands": {"fermi_level_below_the_valence_edge_eV": 0.147, "optical_mass_in_electron_masses": 0.311, "optical_mass_by_axis": {"across c": 0.312, "along c": 0.308}, "unscreened_plasma_energy_eV": 1.06, "states_at_the_fermi_level_per_eV_cm3": 2.9e+21}, "rigid_bands'_change_with_spin_orbit_coupling": {"fermi_level's_depth_eV": 0.035, "optical_mass_percent": 12}}, "band_at_the_fermi_surface": {"slope_over_the_undoped_band's": 0.95, "at_each_pair_of_k_points": [0.86, 0.96, 0.97, 0.97], "with_only_the_seven_nearest_put_down_to_the_array": 0.93, "with_the_array's_own_slowing": 0.88, "weight_kept_percent": 83, "on_the_dopant_percent": 4.3, "mostly_in_its_shell": "p", "on_the_replaced_atom_when_undoped_percent": 0.7}, "scattering_potential_for_holes_eV_ang3": 340.0}, "TASK, a meta-GGA made for band gaps": {"k_mesh": "3×3×3, through Γ", "spin": "It was run without spin.", "outcome": "Each dopant gives 1 free hole to the host's valence band, or 2.5×10²⁰ cm⁻³.", "undoped_gap_eV": 0.756, "gap_change_eV": -0.084, "conduction_edge": {"shift_eV": 0.023, "weight_kept_percent": 99, "on_the_dopant_percent": 0.8}, "valence_edge": {"shift_eV": 0.106, "weight_kept_percent": 82, "on_the_dopant_percent": 5.1, "split_between": [{"shift_eV": -0.25, "weight_percent": 16}, {"shift_eV": 0.106, "weight_percent": 82}]}, "next_valleys": [{"band": "conduction", "at": "0.33 of the way from Γ to Z", "from_the_edge_when_undoped_eV": 0.254, "change_eV": -0.009}], "free_holes": {"with_the_dopant": {"fermi_level_below_the_valence_edge_eV": 0.187, "fermi_level_below_the_conduction_edge_eV": 0.859, "optical_mass_in_electron_masses": 0.296, "unscreened_plasma_energy_eV": 1.08}, "undoped_in_a_uniform_background": {"gap_change_eV": 0.006, "fermi_level_below_the_valence_edge_eV": 0.164, "optical_mass_in_electron_masses": 0.281, "unscreened_plasma_energy_eV": 1.11}, "undoped_with_rigid_bands": {"fermi_level_below_the_valence_edge_eV": 0.164, "optical_mass_in_electron_masses": 0.281, "optical_mass_by_axis": {"across c": 0.282, "along c": 0.279}, "unscreened_plasma_energy_eV": 1.11, "states_at_the_fermi_level_per_eV_cm3": 2.6e+21}}, "band_at_the_fermi_surface": {"slope_over_the_undoped_band's": 0.95, "at_each_pair_of_k_points": [0.87, 0.95, 0.97, 0.96], "with_only_the_seven_nearest_put_down_to_the_array": 0.93, "with_the_array's_own_slowing": 0.88, "weight_kept_percent": 83, "on_the_dopant_percent": 4.3, "mostly_in_its_shell": "p", "on_the_replaced_atom_when_undoped_percent": 0.7}, "scattering_potential_for_holes_eV_ang3": 370.0}, "LAK, a meta-GGA made for gaps and bonding": {"k_mesh": "3×3×3, through Γ", "spin": "It was run without spin.", "outcome": "Each dopant gives 1 free hole to the host's valence band, or 2.5×10²⁰ cm⁻³.", "undoped_gap_eV": 0.929, "gap_change_eV": -0.09, "conduction_edge": {"shift_eV": 0.023, "weight_kept_percent": 99, "on_the_dopant_percent": 0.8}, "valence_edge": {"shift_eV": 0.113, "weight_kept_percent": 76, "on_the_dopant_percent": 6.3, "split_between": [{"shift_eV": -0.204, "weight_percent": 20}, {"shift_eV": 0.113, "weight_percent": 76}]}, "next_valleys": [{"band": "conduction", "at": "0.33 of the way from Γ to Z", "from_the_edge_when_undoped_eV": 0.156, "change_eV": -0.009}], "free_holes": {"with_the_dopant": {"fermi_level_below_the_valence_edge_eV": 0.168, "fermi_level_below_the_conduction_edge_eV": 1.006, "optical_mass_in_electron_masses": 0.348, "unscreened_plasma_energy_eV": 0.998}, "undoped_in_a_uniform_background": {"gap_change_eV": 0.005, "fermi_level_below_the_valence_edge_eV": 0.143, "optical_mass_in_electron_masses": 0.325, "unscreened_plasma_energy_eV": 1.03}, "undoped_with_rigid_bands": {"fermi_level_below_the_valence_edge_eV": 0.143, "optical_mass_in_electron_masses": 0.324, "optical_mass_by_axis": {"across c": 0.325, "along c": 0.324}, "unscreened_plasma_energy_eV": 1.03, "states_at_the_fermi_level_per_eV_cm3": 2.9e+21}}, "band_at_the_fermi_surface": {"slope_over_the_undoped_band's": 0.93, "at_each_pair_of_k_points": [0.8, 0.95, 0.96, 0.96], "with_only_the_seven_nearest_put_down_to_the_array": 0.9, "with_the_array's_own_slowing": 0.84, "weight_kept_percent": 77, "on_the_dopant_percent": 5.5, "mostly_in_its_shell": "p", "on_the_replaced_atom_when_undoped_percent": 0.7}, "scattering_potential_for_holes_eV_ang3": 370.0}, "no_result": {"HSE06": "It wasn't run in this cell."}, "agreement": "The methods agree on the number of free carriers. At the undoped lattice the gap narrows in r²SCAN, TASK and LAK. Against the rigid bands', the optical mass changes by no more than 8% in r²SCAN, TASK and LAK."}, "run_times": ["PBEsol relaxation of a doped cell in VASP, 6 runs (64 atoms): 244 to 492 s each on 8 vCPUs (AMD EPYC).", "r²SCAN relaxation of a doped cell in VASP (64 atoms): 666 s on 16 vCPUs (AMD EPYC).", "r²SCAN relaxation of a doped cell in VASP, 2 runs (64 to 192 atoms): 870 to 1,552 s each on 32 vCPUs (Intel Xeon).", "r²SCAN bands of the doped cell in VASP (192 atoms): 2,193 s on 32 vCPUs (Intel Xeon).", "r²SCAN bands of the undoped cell in VASP (192 atoms): 2,748 s on 32 vCPUs (AMD EPYC).", "r²SCAN bands of the undoped cell with carriers in a uniform background in VASP (192 atoms): 2,276 s on 32 vCPUs (AMD EPYC).", "TASK bands of the doped cell in VASP (192 atoms): 3,475 s on 32 vCPUs (AMD EPYC).", "TASK bands of the undoped cell in VASP (192 atoms): 1,279 s on 32 vCPUs (AMD EPYC).", "TASK bands of the undoped cell with carriers in a uniform background in VASP (192 atoms): 2,260 s on 32 vCPUs (Intel Xeon).", "LAK bands of the doped cell in VASP (192 atoms): 2,321 s on 32 vCPUs (AMD EPYC).", "LAK bands of the undoped cell in VASP (192 atoms): 1,451 s on 32 vCPUs (AMD EPYC).", "LAK bands of the undoped cell with carriers in a uniform background in VASP (192 atoms): 2,522 s on 32 vCPUs (AMD EPYC).", "r²SCAN stress of the doped cell in VASP (192 atoms): 3,274 s on 32 vCPUs (Intel Xeon).", "r²SCAN stress of the undoped cell in VASP (192 atoms): 2,603 s on 32 vCPUs (AMD EPYC)."]}